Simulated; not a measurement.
{"formula": "La3AuS6", "space_group": "P-1", "property": "band gap under pressure", "method": {"name": "r²SCAN+rVV10, from cells of slightly less and more volume with the shape and atoms relaxed, at 0 K", "program": "dft", "known_error": "In our tests of r²SCAN on nine mostly stiff crystals without moments, the gap's dE/d ln V was on average 1.0 eV from the measured one and its dE/dP 7 meV per GPa, though a soft crystal's error per GPa can be many times that."}, "notes": ["The slopes leave out spin–orbit coupling, which can change them.", "The remaining notes are on the crystal's structure and ground state.", "The gap in r²SCAN+rVV10 is typically 20 to 30% too narrow, by our tests."], "caution": "Some of these results are doubtful; see the notes after them.", "structure": {"cell": {"a": 4.56, "b": 6.852, "c": 8.457, "alpha": 92.13, "beta": 103.13, "gamma": 95.32}, "sites": [["La", "1a", 0, 0, 0], ["La", "2i", 0.3675, 0.4611, 0.7233], ["Au", "1b", 0, 0, 0.5], ["S", "2i", 0.1406, 0.2913, 0.3771], ["S", "2i", 0.1724, 0.8114, 0.307], ["S", "2i", 0.4633, 0.7421, 0.9856]], "relaxed_in": "r²SCAN+rVV10", "starting_structure": "a calculated one from the Open Quantum Materials Database"}, "values": {"gap_slope_with_pressure_meV_per_GPa": 28.0, "gap_slope_with_log_volume_eV": -1.58, "least_direct_gap_slope_with_log_volume_eV": -0.95, "hydrostatic_bulk_modulus_GPa": 56.3}, "ground_state": {"method": "r²SCAN+rVV10", "program": "dft", "energy_above_hull_meV_per_atom": 112, "band_gap_eV": 1.16, "band_gap_with_spin_orbit_eV": 1.19, "magnetic_order": "none"}, "notes_on_the_results": {"notes": ["With 2% less and more volume (steps of 0.02 in ln V), and the shape and atoms relaxed, the pressure changes by +1.16 and −1.09 GPa, which is a bulk modulus of 56.3 GPa. Each 1% of volume changes a by 0.15%, b by 0.20% and c by 0.55%, and the angles too.", "The r²SCAN+rVV10 gap changes by +31 meV when squeezed and by −32 meV when stretched, so dE/d ln V is −1.58 eV and dE/dP is 28.0 meV per GPa.", "The least direct gap changes by +19 meV when squeezed and by −19 meV when stretched, so its dE/d ln V is −0.95 eV and its dE/dP is 16.8 meV per GPa.", "A slope of under 1 eV in the volume is within the method's error, so even its sign is unsure."]}, "run_times": {"this_property": ["r²SCAN+rVV10 relaxation in a fixed cell, 11 runs (10 atoms, 162 k-points): from 16 s (3 steps) to 26 s (4 steps) on 16 vCPUs (AMD EPYC), summing to 4.0 min.", "r²SCAN+rVV10 single point with band energies, 3 runs (10 atoms, 40 k-points, bands at 82 k-points): 9 to 11 s each on 16 vCPUs (AMD EPYC), summing to 31 s.", "Together these used 72 vCPU-minutes."]}}